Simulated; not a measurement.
{"formula": "ThUO4", "space_group": "R-3m", "property": "band gap", "method": {"name": "HSE06, without phonons or spin–orbit coupling", "program": "dft", "known_error": "In our tests on four magnetic dioxides of actinides, HSE06 missed the measured gap by 0.3 eV on average."}, "notes": ["The least direct gap is taken within one spin.", "Spin–orbit coupling, which is left out, splits a partly filled f shell, and may change this gap markedly.", "Coordinates of k are in the reciprocal axes of the conventional cell.", "The remaining notes are on the crystal's structure and ground state.", "The ground state's moments on uranium are the spins alone, without the orbital moments that spin–orbit coupling brings. The real moments on uranium, and their order, may be quite different, or they may vanish.", "An order of f orbitals can distort a crystal far more here than it really does.", "r²SCAN+U can choose the wrong magnetic order, or give one to a crystal that really has none."], "caution": "The crystal's structure or ground state is in some doubt; see the notes after the results.", "structure": {"cell": {"a": 3.909, "c": 19.307}, "sites": [["Th", "3a", 0, 0, 0], ["U", "3b", 0, 0, 0.5], ["O", "6c", 0, 0, 0.1263], ["O", "6c", 0, 0, 0.3761]], "relaxed_in": "r²SCAN+U (U = 1 eV on uranium)", "starting_structure": "a calculated one from the Alexandria database"}, "values": {"band_gap_eV": 2.57, "gap_type": "indirect", "valence_top_at": "zone-boundary point k = (0, 0.5, 1)", "conduction_bottom_at": "zone-boundary point k = (0.5, 0, 0.5)", "least_direct_gap_eV": 2.6, "least_direct_gap_at": "zone-boundary point k = (0, 0.5, 1)", "band_gap_with_spin_orbit_eV": null, "sizes_of_the_largest_moments_within_atomic_spheres_μB": {"U": 1.74}}, "ground_state": {"method": "r²SCAN+U", "program": "dft", "energy_above_hull_meV_per_atom": 15, "band_gap_eV": 1.28, "band_gap_with_spin_orbit_eV": 1.15, "magnetic_order": "ferromagnetic", "kind_of_order_is_decided_in_this_method": false}, "notes_on_the_results": {"notes": ["Both edges belong to the majority spin.", "HSE06 with spin–orbit coupling isn't set up here for magnets. The change that the coupling makes in r²SCAN+U would leave a gap of 2.44 eV, but what it does to this partly filled shell there needn't hold in HSE06.", "The remaining notes are on the crystal's structure and ground state.", "The magnetic order is undecided, since the lowest states are too close to rank with confidence.", "An order of the f orbitals strains the crystal by up to 1.2% and shifts atoms by up to 0.02 Å, which is averaged out in the structure that is given."]}, "run_times": {"this_property": ["HSE06 single point with band energies, 2 runs (6 atoms, 81 k-points, bands at 9 k-points, spin-polarised): 1.7 to 3.0 min each on 16 vCPUs (Intel Xeon).", "PBEsol+U single point, with its SCF unconverged (6 atoms, 30 k-points, spin-polarised): 23 s on 4 vCPUs (Intel Xeon).", "PBEsol+U single point, 2 runs (6 atoms, 30 k-points, spin-polarised): 9 to 67 s each on 4 vCPUs (Intel Xeon).", "PBEsol+U search for the lowest filling of the orbitals (6 atoms, 30 k-points, spin-polarised, light settings): 35 s on 4 vCPUs (Intel Xeon).", "Together these used 84 vCPU-minutes."]}}